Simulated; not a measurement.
{"formula": "YZnInSe3", "space_group": "Cmcm", "property": "Seebeck coefficient against doping and temperature", "of": {"carriers": "electrons"}, "method": {"name": "Boltzmann equation at a constant relaxation time, on r²SCAN's bands with spin–orbit coupling and without rVV10", "program": "The DFT code and BoltzTraP2 26.3.1", "known_error": "In our only tests with gaps over 1 eV in r²SCAN, on three oxides and TiCoSb, whose gaps reach 2.2 eV, it fell short of all 14 measured coefficients, typically by a third. Our checks add no k-points between the lines that a note describes, so a value can occasionally be off by several times what they show, above all where many bands cross near an edge, as in a supercell."}, "notes": ["Each mass is that of one parabolic band with as many electrons and the same conductivity or Seebeck coefficient.", "The values without an axis are for grains of all orientations side by side.", "While one sign of carrier conducts, the coefficient depends on how the relaxation time changes with energy, and not on its length. The second set of values has scattering in proportion to the density of states, which in doped crystals missed measurements by more, nearly always falling short, and sometimes had the wrong sign.", "Doping only moves the Fermi level in the static crystal's bands, which is crude at 10²¹ per cm³. Phonon drag and polarons are left out, and whether the crystal can be so doped or so heated isn't calculated.", "The remaining notes are on the crystal's structure and ground state.", "The gap in r²SCAN+rVV10 is typically 20 to 30% too narrow, by our tests."], "caution": "Some of these results are doubtful; see the notes after them.", "structure": {"cell": {"a": 4.067, "b": 14.257, "c": 10.819}, "sites": [["Y", "4a", 0, 0, 0], ["Zn", "4c", 0, 0.4617, 0.25], ["In", "4c", 0, 0.7504, 0.25], ["Se", "4c", 0, 0.0675, 0.25], ["Se", "8f", 0, 0.3673, 0.0628]], "relaxed_in": "r²SCAN+rVV10", "starting_structure": "a calculated one from the Open Quantum Materials Database"}, "values": {"net_doping_per_cm3": [1e+18, 1e+19, 1e+20, 1e+21], "seebeck_coefficient_microvolt_per_K": {"300 K": [-637, -440, -250, -94], "600 K": [-730, -531, -335, -148], "900 K": [-772, -573, -376, -182]}, "seebeck_coefficient_with_scattering_by_density_of_states_microvolt_per_K": {"300 K": [-555, -358, -175, -71], "600 K": [-674, -477, -284, -122], "900 K": [-732, -534, -338, -154]}, "seebeck_coefficient_by_axis_microvolt_per_K": {"a": {"300 K": [-643, -445, -257, -100], "600 K": [-738, -539, -342, -154], "900 K": [-777, -578, -380, -185]}, "b": {"300 K": [-637, -439, -247, -77], "600 K": [-715, -517, -320, -131], "900 K": [-757, -559, -361, -168]}, "c": {"300 K": [-614, -416, -227, -95], "600 K": [-723, -524, -329, -153], "900 K": [-777, -578, -381, -193]}}, "conductivity_over_relaxation_time_1e18_per_ohm_m_s": {"300 K": [0.04, 0.4, 3.9, 33], "600 K": [0.034, 0.34, 3.4, 31], "900 K": [0.03, 0.3, 3.0, 28]}, "conductivity_over_relaxation_time_by_axis_1e18_per_ohm_m_s": {"a": {"300 K": [0.069, 0.69, 6.7, 62], "600 K": [0.062, 0.62, 6.2, 59], "900 K": [0.057, 0.57, 5.7, 55]}, "b": {"300 K": [0.035, 0.35, 3.4, 27], "600 K": [0.028, 0.28, 2.7, 23], "900 K": [0.023, 0.23, 2.3, 20]}, "c": {"300 K": [0.016, 0.16, 1.5, 10], "600 K": [0.012, 0.12, 1.1, 10], "900 K": [0.01, 0.1, 1.0, 9.8]}}, "undoped_seebeck_coefficient_microvolt_per_K": {"900 K": null}, "undoped_seebeck_coefficient_with_scattering_by_density_of_states_microvolt_per_K": {"900 K": 732}, "undoped_seebeck_coefficient_by_axis_microvolt_per_K": {"a": {"900 K": -255}, "b": {"900 K": -151}, "c": {"900 K": 582}}, "undoped_conductivity_over_relaxation_time_1e18_per_ohm_m_s": {"900 K": 0.00016}, "undoped_conductivity_over_relaxation_time_by_axis_1e18_per_ohm_m_s": {"a": {"900 K": 0.00025}, "b": {"900 K": 0.00011}, "c": {"900 K": 0.00012}}, "undoped_carriers_of_each_sign_per_cm3": {"900 K": 2500000000000000.0}, "fermi_level_above_the_conduction_band_bottom_eV": {"300 K": [-0.12, -0.06, 0.01, 0.11], "600 K": [-0.31, -0.19, -0.07, 0.08], "900 K": [-0.51, -0.34, -0.15, 0.05]}, "conductivity_mass_in_electron_masses": {"300 K": [0.71, 0.71, 0.73, 0.85], "600 K": [0.83, 0.83, 0.84, 0.91], "900 K": [0.93, 0.93, 0.94, 1.0]}, "seebeck_mass_in_electron_masses": {"300 K": [3.0, 3.1, 3.2, 3.3], "600 K": [3.1, 3.1, 3.1, 3.0], "900 K": [2.9, 2.9, 2.9, 2.7]}, "highest_power_factor_over_relaxation_time_1e10_W_per_m_K2_s": {"300 K": 33, "600 K": 69, "900 K": 93}, "doping_at_that_power_factor_per_cm3": {"300 K": 5e+20, "600 K": 8e+20, "900 K": 1e+21}, "seebeck_coefficient_at_that_power_factor_microvolt_per_K": {"300 K": -142, "600 K": -166, "900 K": -182}, "gap_of_these_bands_eV": 1.84}, "ground_state": {"method": "r²SCAN+rVV10", "program": "dft", "energy_above_hull_meV_per_atom": 60, "magnetic_order": "none"}, "notes_on_the_results": {"notes": ["The bands have a gap of 1.84 eV, against a gap of 1.86 eV without spin–orbit coupling.", "Within 0.3 eV of their bottom, the conduction bands have minima at the zone-boundary point k = (0, 1, 0) (one valley), at the zone-boundary point k = (0.5, 0.5, 0.5) (2 valleys, shared by 2 bands, 0.01 eV higher), at a point near k = (0, 0.56, 0) (2 valleys, 0.13 eV higher) and at a point near k = (0, 0.52, 0.25) (4 valleys, 0.24 eV higher). Here k is in the reciprocal axes of the conventional cell. Valleys with a barrier of under 15 meV between them count as one. Where two bands cross, the interpolation can make the crossing look like a valley.", "The sums count the calculated bands' states within 1.2 eV of the band edges, with BoltzTraP2's limit on the Fermi function's argument (fd._FD_XMAX) set to 60. For the second set, our script finds the mean squared velocity at each energy in bins of 0.005 meV, on up to eight randomly shifted k-meshes.", "BoltzTraP2 interpolated the bands from 705 k-points that symmetry leaves distinct, and misses further points near the edges by about 1 meV. The crystal's lattice planes lie up to 10.8 Å apart, so each k-point near a band edge was put on a line of 12 across the zone, at right angles to those planes. As a check, the sums were repeated with lines of half as many, and with a Fourier series that is smoother from one line to the next, each time with other random shifts. That changes the given tables of Seebeck coefficients and conductivities by 2% or less, with a coefficient's size taken as at least 86 μV/K and at most 500. Any that it changes by over 5%, or doesn't give, is null, as is an axis's coefficient wherever its conductivity is. So is any mass or power factor that rests on one, or itself changes by over 10%, or whose best doping isn't settled.", "The undoped values hang on the gap, and the coefficient above all on the assumption that electrons and holes have the same relaxation time. At 900 K they hold only for a perfect crystal, since a real one's defects can outnumber so few carriers. At 300 and 600 K so few carriers cross the gap that they aren't given.", "The highest power factor is sought among the dopings of 10¹⁷ to 10²¹ per cm³ that give the coefficient the carriers' own sign, and leave the Fermi level within 0.5 eV of the gap. At 900 K it is still rising at one of those limits."]}, "run_times": {"this_property": ["r²SCAN single point, 2 runs (12 atoms): 10 s (48 k-points) and 18 s (144 k-points) on 4 vCPUs (AMD EPYC).", "r²SCAN single point with band energies, 3 runs (12 atoms, 48 k-points): from 9 s (bands at 8 k-points) to 21 s (bands at 52 k-points) on 4 vCPUs (AMD EPYC), summing to 43 s.", "r²SCAN+SOC single point with band energies, 4 runs (12 atoms, 48 k-points): from 26 s (bands at 34 k-points) to 2.9 min (bands at 154 k-points) on 16 vCPUs (Intel Xeon), summing to 7.2 min.", "r²SCAN+SOC single point with band energies, 2 runs (12 atoms, 48 k-points): 76 s (bands at 151 k-points) and 2.1 min (bands at 152 k-points) on 16 vCPUs (Intel Xeon).", "BoltzTraP2, band interpolation and Boltzmann transport, 3 runs (12 atoms, 12 bands): from 34 s (705 irreducible k-points) to 39 s (550 irreducible k-points) on 4 vCPUs (AMD EPYC), summing to 1.8 min.", "BoltzTraP2, band interpolation and search for valleys (12 atoms, 12 bands, 408 irreducible k-points): 2 s on 4 vCPUs (AMD EPYC).", "Together these used 3.0 vCPU-hours."]}}